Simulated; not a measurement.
{"formula": "Cs2Li2SrBr6", "space_group": "C2/m", "property": "refractive index and optical absorption", "method": {"name": "r²SCAN+rVV10 by independent particles, moved to HSE06's gap, without excitons, local fields, phonons or spin–orbit coupling", "program": "dft", "known_error": "In our tests on 54 crystals with direct gaps over 1.2 eV, it missed the refractive index measured below the gap by 3% on average, while Abbe numbers were about a quarter too high, and absorption near the edge was often only half the measured."}, "notes": ["The onsets rest on HSE06's gap, which is too narrow in such halides, and leave out excitons, which lower a real edge and so take back part of that error. In our tests on five, that gap lay from 1.5 eV under the measured edge of absorption to 0.3 above it.", "The remaining notes are on the crystal's structure and ground state.", "The gap of a halide in r²SCAN+rVV10 is typically 25 to 35% too narrow, by our tests."], "structure": {"cell": {"a": 13.774, "b": 7.915, "c": 8.275, "beta": 117.2}, "sites": [["Cs", "4i", 0.2195, 0, 0.6883], ["Li", "4i", 0.4366, 0, 0.2623], ["Sr", "2a", 0, 0, 0], ["Br", "4i", 0.2437, 0, 0.1463], ["Br", "8j", 0.0432, 0.2512, 0.2989]], "relaxed_in": "r²SCAN+rVV10", "starting_structure": "a calculated one from the Alexandria database"}, "values": {"refractive_index_at_long_wavelengths": 1.66, "electronic_permittivity": 2.75, "refractive_index_at_589_nm": 1.68, "refractive_index_at_589_nm_by_polarisation": {"along b": 1.68, "at 25° from c": 1.68, "at 52° from a": 1.69}, "birefringence_at_long_wavelengths": 0.013, "birefringence_at_589_nm": 0.014, "abbe_number": 37, "onset_of_direct_absorption_at_1_per_μm_eV": 5.73, "onset_above_band_gap_eV": 0.23, "onset_of_direct_absorption_at_10_per_μm_eV": 6.5, "direct_absorption_at_589_nm_per_μm": 0, "efficiency_of_an_ideal_solar_cell_0.5_μm_thick_by_direct_absorption_percent": 0.0}, "ground_state": {"method": "r²SCAN+rVV10", "program": "dft", "energy_above_hull_meV_per_atom": 63, "magnetic_order": "none"}, "notes_on_the_results": {"notes": ["Every transition is moved up by 0.62 eV, which makes the least direct gap 5.51 eV, as in HSE06. That is also its band gap, to within 0.02 eV.", "The transition across r²SCAN+rVV10's least direct gap, at Γ, is forbidden or nearly so: its Kane energy 2|p|²/m is under 0.01 eV. The first transition at that point whose mean Kane energy is 1 eV or more lies 0.19 eV higher.", "Some polarisation reaches 1 per μm at 5.69 eV, and at 5.96 eV all of them do, a spread of 0.27 eV. The first polarisation lies along b and the last at 39° from a, 90° apart.", "Up to 13 eV, the mean ε₂, smoothed by 0.1 eV, has peaks of 4.5 at 7.9 eV and 3.2 at 9.7 eV."]}, "run_times": {"this_property": ["HSE06 single point with band energies (11 atoms, 16 k-points, bands at 3 k-points): 17 s on 16 vCPUs (Intel Xeon).", "r²SCAN+rVV10 single point with independent-particle optics (11 atoms, 48 k-points, 112 bands, k·p interpolation between the k-points): 76 s on 4 vCPUs (Intel Xeon).", "r²SCAN+rVV10 single point with independent-particle optics (11 atoms, 48 k-points, 1 k-point for the optics, 42 empty bands): 43 s on 4 vCPUs (Intel Xeon).", "Together these used 12 vCPU-minutes."]}}